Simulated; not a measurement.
{"formula": "GaCrF3", "space_group": "P-1", "property": "relaxed structure and formation energy", "method": {"name": "r²SCAN+U+rVV10 (U = 1 eV on Cr)", "program": "dft", "known_error": "On oxides and halides with a U in our tests, it missed measured formation enthalpies by 0.03 eV per atom and volumes by 2% on average; but in 131 F-rich crystals, r²SCAN+rVV10, mostly without a U, made every volume smaller than the measured one, by 6% on average. Its competing phases and elements may have used one too. Put on one zero, their energies agreed within 0.13 meV per atom in nine of ten, but about one magnetic run in fifty ended in another state."}, "notes": ["The hull is built from a list of measured and predicted phases of these elements, in the same method. Most of those were relaxed by a learned potential and then loosely by DFT, which in a few left the potential's cell as it was.", "The energies of the metals with a U, and of O₂, F₂ and Cl₂, each have a shift that is fitted to measured formation enthalpies.", "In our tests on fluorides of Cr and Co, the method favoured the metal's higher valence by about 0.2 eV per metal atom, which bears on the energy above the hull.", "A label such as F1 counts that element's sites, in the structure's order.", "The formation energy is relative to α-Ga, Cr's fitted energy and F₂'s fitted energy.", "Our list of phases has no other structure of this formula, so none was compared.", "In our tests on five chlorides and bromides, the gap in r²SCAN with a U was up to 1.5 eV too narrow. We have tested no fluoride, whose gap may be several eV too narrow.", "r²SCAN+U+rVV10 can choose the wrong magnetic order, or give one to a crystal that really has none."], "caution": "Some of these results are doubtful; see the notes after them.", "values": {"formation_energy_eV_per_atom": -2.226, "energy_above_hull_meV_per_atom": 210, "band_gap_eV": 1.51, "gap_is_direct": false, "least_direct_gap_eV": 1.68, "density_g_per_cm3": 3.99, "volume_Å3_per_atom": 14.86, "magnetic_order": "antiferromagnetic", "kind_of_order_is_decided_in_this_method": true, "net_moment_μB_per_formula_unit": 0.0, "dimensions_of_bonding": 2, "is_polar": false, "nearest_neighbours_Å": {"Cr–F": 1.95, "Ga–F": 2.0}, "neighbours": {"Ga": "2 F at 2.00 and 2.12 Å (83° apart) [1 more F at 2.71 Å]", "Cr": "5 F (4 at 1.95 to 1.98 and 1 at 2.26 Å) and 1 Cr at 2.76 Å [CrF₅ square pyramid]", "F1": "1 Cr at 1.95 Å and 1 Ga at 2.00 Å (Cr–F–Ga 144°)", "F2": "2 Cr at 1.96 and 2.26 Å and 1 Ga at 2.12 Å", "F3": "2 Cr at 1.97 and 1.98 Å (99° apart)"}, "shortest_distances_of_other_pairs_Å": {"Ga–Ga": 2.96, "Ga–Cr": 3.74}, "lowest_mixture_of_other_formulas": [{"formula": "CrF3", "space_group": "R-3c", "share_of_atoms": 0.8, "formation_energy_eV_per_atom": -3.045, "structure_is_from": "the Materials Project"}, {"formula": "Ga", "share_of_atoms": 0.2}], "energy_above_that_mixture_meV_per_atom": 210}, "structure": {"cell": {"a": 4.451, "b": 5.165, "c": 7.376, "alpha": 97.05, "beta": 103.78, "gamma": 111.83}, "sites": [["Ga", "2i", 0.1889, 0.1917, 0.3938], ["Cr", "2i", 0.3332, 0.6957, 0.0425], ["F", "2i", 0.2995, 0.8808, 0.2783], ["F", "2i", 0.1637, 0.9183, 0.883], ["F", "2i", 0.543, 0.465, 0.1711]], "relaxed_in": "r²SCAN+U+rVV10 (U = 1 eV on Cr)", "before_relaxation": {"source": "a calculated one from the Alexandria database", "space_group": "P-1", "cell": {"a": 5.391, "b": 5.414, "c": 7.347, "alpha": 93, "beta": 109.36, "gamma": 113.52}, "sites": [["Ga", "2i", 0.2116, 0.1142, 0.3552], ["Cr", "2i", 0.329, 0.6715, 0.0013], ["F", "2i", 0.1245, 0.7379, 0.1728], ["F", "2i", 0.2134, 0.9203, 0.8299], ["F", "2i", 0.4602, 0.415, 0.162]]}}, "notes_on_the_results": {"notes": ["DFT reaches this structure both by itself and after a learned potential has taken the relaxation's first steps. No distortion of lower symmetry was looked for, except any that an order of spins or orbitals brings, so the crystal may be unstable against one.", "The crystal's relaxation moved far from the starting structure.", "Through its 5 F, Cr shares edges with 2 Cr. That count leaves out Ga.", "The strongest bonds, judged by their lengths, form layers, and the shortest contact between those is Ga–Ga at 2.96 Å.", "Occupations of the d shells' natural orbitals, out of 1 for each spin, with U = 1 eV on Cr: Cr, majority 0.99, 0.98 × 2, 0.84, 0.20 and minority 0.15, 0.12, 0.06, 0.05, 0.04.", "The electrons with a U may settle in several states, and this is the lowest that a search found in this cell.", "The band gap is indirect, from Γ to the zone-boundary point k = (0.5, −0.5, 0). The least direct gap lies at a point near k = (−0.04, 0.04, 0.23). Here k is in the reciprocal axes of the conventional cell."]}, "run_times": {"relaxation_and_ground_state": ["The learned potential PET-OMat, first guess at the structure, which DFT may not use (10 atoms): 14 s on 4 vCPUs (Intel Xeon).", "r²SCAN+U+rVV10 single point, 41 runs (spin-polarised): from 7 s (10 atoms, 72 k-points, light settings) to 17 s (20 atoms, 96 k-points, light settings) on 16 vCPUs (AMD EPYC), summing to 7.8 min.", "r²SCAN+U+rVV10 single point, 5 runs (10 atoms, spin-polarised, light settings): from 11 s (40 k-points) to 17 s (60 k-points) on 4 vCPUs (AMD EPYC), summing to 69 s.", "r²SCAN+U+rVV10 search for the lowest filling of the orbitals, 4 runs (10 atoms, 18 k-points, spin-polarised, light settings): 21 to 36 s each on 4 vCPUs (AMD EPYC), summing to 2.0 min.", "r²SCAN+U+rVV10 relaxation, 11 runs (10 atoms, spin-polarised): from 8 s (48 k-points, 2 steps) to 47 s (60 k-points, 18 steps) on 16 vCPUs (AMD EPYC), summing to 4.5 min.", "r²SCAN+U+rVV10 single point with band energies, 2 runs (10 atoms, 288 k-points, spin-polarised): 25 s (bands at 29 k-points) and 39 s (bands at 230 k-points) on 16 vCPUs (AMD EPYC).", "Together these used 3.8 vCPU-hours."]}}